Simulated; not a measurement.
{"formula": "PbTe", "space_group": "Fm-3m", "property": "Seebeck coefficient against doping and temperature", "of": {"carriers": "holes"}, "method": {"name": "Boltzmann equation at a constant relaxation time, on r²SCAN's bands with spin–orbit coupling and without rVV10", "program": "The DFT code and BoltzTraP2 26.3.1", "known_error": "In our tests on six undoped semimetals at 300 K, it had the wrong sign in four, and missed the measured coefficients by 9 to 177 μV/K. In later tests with the DFT code on ScAs and WSi₂, whose bands overlap by over 1 eV, it had the right signs, and missed their small coefficients by up to 7 μV/K. In our tests on 18 doped crystals with gaps under 1 eV in r²SCAN, it missed 76 measured coefficients by 24 μV/K in the median, and nine in ten by under 100."}, "notes": ["BoltzTraP2 interpolated the bands from 254 k-points that symmetry leaves distinct, and misses further points near the edges by about 3 meV.", "The undoped values hang on the gap, and the coefficient above all on the assumption that electrons and holes have the same relaxation time.", "Each mass is that of one parabolic band with as many holes and the same conductivity or Seebeck coefficient. Those are of the holes alone, and count the undoped crystal's own among them.", "While one sign of carrier conducts, the coefficient depends on how the relaxation time changes with energy, and not on its length. The second set of values has scattering in proportion to the density of states, which in doped crystals missed measurements by more, nearly always falling short, and sometimes had the wrong sign.", "Doping only moves the Fermi level in the static crystal's bands, which is crude at 10²¹ per cm³. Phonon drag and polarons are left out, and whether the crystal can be so doped or so heated isn't calculated.", "The remaining notes are on the crystal's structure and ground state.", "The ground state's two gaps alone don't show whether spin–orbit coupling has inverted the bands.", "Without spin–orbit coupling, the gap in r²SCAN+rVV10 of a compound of Pb, Bi or Po can be far wider than the real one, as it is in PbTe and Bi₂Te₃.", "With spin–orbit coupling a gap in r²SCAN+rVV10 is usually too narrow, unless the bands are inverted, so it needn't be nearer the real one than the gap without."], "caution": "Some of these results are doubtful; see the notes after them.", "values": {"net_doping_per_cm3": [1e+18, 1e+19, 1e+20, 1e+21], "seebeck_coefficient_microvolt_per_K": {"300 K": [240, 149, 143, 51], "600 K": [21, 242, 229, 102], "900 K": [7, 81, 268, 147]}, "seebeck_coefficient_with_scattering_by_density_of_states_microvolt_per_K": {"300 K": [133, 34, -35, 24], "600 K": [-80, 4, 8, 21], "900 K": [-71, -69, -3, 18]}, "conductivity_over_relaxation_time_1e18_per_ohm_m_s": {"300 K": [0.54, 3.6, 20, 140], "600 K": [2.0, 2.8, 17, 120], "900 K": [6.1, 6.0, 15, 110]}, "undoped_seebeck_coefficient_microvolt_per_K": {"300 K": -29, "600 K": -17, "900 K": -1}, "undoped_seebeck_coefficient_with_scattering_by_density_of_states_microvolt_per_K": {"300 K": -83, "600 K": -87, "900 K": -71}, "undoped_conductivity_over_relaxation_time_1e18_per_ohm_m_s": {"300 K": 0.25, "600 K": 2.0, "900 K": 6.1}, "undoped_carriers_of_each_sign_per_cm3": {"300 K": 2.1e+17, "600 K": 3.1e+18, "900 K": 1.4e+19}, "fermi_level_below_the_valence_band_top_eV": {"300 K": [-0.01, 0.06, 0.17, 0.31], "600 K": [-0.08, -0.02, 0.11, 0.29], "900 K": [-0.12, -0.09, 0.04, 0.26]}, "conductivity_mass_in_electron_masses": {"300 K": [0.058, 0.079, 0.14, 0.21], "600 K": [0.13, 0.13, 0.17, 0.23], "900 K": [0.19, 0.19, 0.2, 0.26]}, "seebeck_mass_in_electron_masses": {"300 K": [0.2, 0.28, 1.2, 1.7], "600 K": [0.74, 0.82, 1.3, 1.8], "900 K": [1.4, 1.4, 1.6, 2.0]}, "highest_power_factor_over_relaxation_time_1e10_W_per_m_K2_s": {"300 K": 65, "600 K": 140, "900 K": 240}, "doping_at_that_power_factor_per_cm3": {"300 K": 3e+20, "600 K": 5e+20, "900 K": 1e+21}, "seebeck_coefficient_at_that_power_factor_microvolt_per_K": {"300 K": 113, "600 K": 143, "900 K": 147}, "gap_of_these_bands_eV": 0.1}, "structure": {"cell": {"a": 6.49}, "sites": [["Pb", "4a", 0, 0, 0], ["Te", "4b", 0.5, 0.5, 0.5]], "relaxed_in": "r²SCAN+rVV10", "starting_structure": "a calculated one from the Materials Project"}, "ground_state": {"method": "r²SCAN+rVV10", "program": "dft", "energy_above_hull_meV_per_atom": 0, "magnetic_order": "none"}, "notes_on_the_results": {"notes": ["The undoped crystal's own electrons and holes change the coefficient by 10 μV/K or more up to 10¹⁸ per cm³ at 300 K, up to 10¹⁹ at 600 K and up to 10²⁰ at 900 K, and the second set's often at heavier doping and lower temperature too. Those values hang on the gap, and on giving electrons and holes the same relaxation time. r²SCAN usually makes a gap too narrow. HSE06 gives these bands a gap of 0.19 eV.", "The bands have a gap of 0.10 eV, against a gap of 1.05 eV without spin–orbit coupling. A narrow gap or an overlap can change much with the method, and these results with it.", "Within 0.3 eV of their top, the valence bands have maxima at L (4 valleys) and at a point near k = (0.37, 0.37, 0) (12 valleys, 0.19 eV lower). Here k is in the reciprocal axes of the conventional cell. Valleys with a barrier of under 15 meV between them count as one.", "The highest power factor is sought among the dopings of 10¹⁷ to 10²¹ per cm³ that give the coefficient the carriers' own sign, and leave the Fermi level within 0.5 eV of the gap. At 900 K it is still rising at one of those limits.", "The remaining notes are on the crystal's structure and ground state.", "The crystal's relaxation began in space group Pnma with 8 atoms in the primitive cell, and ended within 0.03 Å of the higher symmetry of space group Fm-3m."]}, "run_times": {"this_property": ["r²SCAN single point, 2 runs (2 atoms): 5 s (5×5×5 k-mesh) and 5 s (8×8×8 k-mesh) on 4 vCPUs (AMD EPYC).", "r²SCAN single point with band energies, 2 runs (2 atoms, 5×5×5 k-mesh): 6 s (bands at 47 k-points) and 6 s (bands at 13 k-points) on 4 vCPUs (AMD EPYC).", "r²SCAN+SOC single point with band energies, 4 runs (2 atoms, 5×5×5 k-mesh): from 8 s (bands at 29 k-points) to 13 s (bands at 77 k-points) on 4 vCPUs (AMD EPYC), summing to 43 s.", "BoltzTraP2, band interpolation and Boltzmann transport (2 atoms, 3 bands, 254 irreducible k-points): 15 s on 4 vCPUs (AMD EPYC).", "BoltzTraP2, band interpolation and search for valleys (2 atoms, 3 bands, 254 irreducible k-points): 17 s on 4 vCPUs (AMD EPYC).", "Together these used 6.5 vCPU-minutes."]}}